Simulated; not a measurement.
{"formula": "Nb3SeI6Cl", "space_group": "P3m1", "property": "relaxed structure and formation energy", "method": {"name": "r²SCAN+rVV10", "program": "our DFT code", "known_error": "On layered crystals in our tests, it missed measured formation enthalpies by 0.08 eV per atom and volumes by 1.9% on average. Its competing phases and elements may have used any of our builds. Put on one zero, their energies agreed within 0.13 meV per atom in nine of ten, but about one magnetic run in fifty ended in another state."}, "notes": ["The values with spin–orbit coupling rest on a further run, with no atom moved. All the others leave it out. In our tests on six compounds, our DFT code and VASP differed by 0.01 eV per atom on average in the coupling's effect on the formation energy.", "The hull is built from a list of measured and predicted phases of these elements, in the same method. Most of those were relaxed by a learned potential and then loosely by DFT, which in a few left the potential's cell as it was.", "In our tests the cohesive energies of 22 transition metals missed by 0.4 eV per atom on average, and a compound carries its elements' errors in proportion.", "A label such as I1 counts that element's sites, in the structure's order.", "The formation energy is relative to bcc Nb, trigonal Se, solid I₂ and Cl₂ molecules.", "Our list of phases has no other structure of this formula, so none was compared."], "caution": "Some of these results are doubtful; see the notes after them.", "values": {"formation_energy_eV_per_atom": -0.827, "energy_above_hull_meV_per_atom": 40, "cohesive_energy_eV_per_atom": 3.83, "band_gap_eV": 0.64, "gap_is_direct": true, "least_direct_gap_eV": 0.64, "density_g_per_cm3": 5.75, "volume_Å3_per_atom": 30.32, "magnetic_order": "none", "formation_energy_with_spin_orbit_eV_per_atom": -0.816, "band_gap_with_spin_orbit_eV": 0.58, "least_direct_gap_with_spin_orbit_eV": 0.58, "dimensions_of_bonding": 2, "is_polar": true, "nearest_neighbours_Å": {"Nb–Se": 2.52, "Nb–I": 2.74, "Nb–Cl": 2.83}, "neighbours": {"Nb": "1 Se at 2.52 Å, 4 I (2 at 2.74 and 2 at 2.89 Å), 1 Cl at 2.83 Å and 2 Nb at 3.00 Å [NbSeI₄Cl octahedron, uneven bonds, angles 75 to 110°]", "Se": "3 Nb at 2.52 Å", "I1": "2 Nb at 2.89 Å (102° apart)", "I2": "2 Nb at 2.74 Å (66° apart)", "Cl": "3 Nb at 2.83 Å"}, "lowest_mixture_of_other_formulas": [{"formula": "Nb3SeI7", "space_group": "P3m1", "share_of_atoms": 0.857, "formation_energy_eV_per_atom": -0.741, "structure_is_by_analogy": true}, {"formula": "Nb3SeCl7", "space_group": "P-3m1", "share_of_atoms": 0.143, "formation_energy_eV_per_atom": -1.62, "structure_is_by_analogy": true}], "energy_above_that_mixture_meV_per_atom": 40}, "structure": {"cell": {"a": 7.489, "c": 6.867}, "sites": [["Nb", "3d", 0.1335, 0.8665, 0], ["Se", "1a", 0, 0, 0.2675], ["I", "3d", 0.5023, 0.4977, 0.2319], ["I", "3d", 0.8299, 0.1701, 0.7286], ["Cl", "1b", "1/3", "2/3", 0.8334]], "relaxed_in": "r²SCAN+rVV10", "before_relaxation": {"source": "a calculated one, made by putting other elements into a structure from the Materials Project or the Crystallography Open Database and relaxing it with the learned potential PET-OMat", "space_group": "P3m1", "cell": {"a": 7.541, "c": 7.798}, "sites": [["Nb", "3d", 0.1343, 0.8657, 0], ["Se", "1a", 0, 0, 0.2366], ["I", "3d", 0.503, 0.497, 0.2044], ["I", "3d", 0.8326, 0.1674, 0.7565], ["Cl", "1b", "1/3", "2/3", 0.8522]]}}, "notes_on_the_results": {"notes": ["DFT reaches this structure both by itself and after a learned potential has taken the relaxation's first steps. No distortion of lower symmetry was looked for, except any that an order of spins or orbitals brings, so the crystal may be unstable against one.", "With a gap as narrow as this crystal's, r²SCAN+rVV10 can put the wrong valley lowest, as it does in Ge.", "Through its 1 Se, 4 I and 1 Cl, Nb shares edges with 4 Nb.", "The strongest bonds, judged by their lengths, form layers, and the shortest contact between those is Se–I at 3.86 Å.", "No lower state came from starting with parallel or opposed spins.", "The band gap is direct, at Γ.", "At its size, the gap in r²SCAN+rVV10 is typically 20 to 40% too narrow, by our tests, and can be under half the real one."]}, "run_times": {"relaxation_and_ground_state": ["The learned potential PET-MAD, first guess at the structure, which DFT may not use (11 atoms): 12 s on 4 vCPUs (AMD EPYC).", "Our DFT code, r²SCAN+rVV10 single point, 7 runs (11 atoms): from 18 s (48 k-points, light settings) to 48 s (48 k-points, spin-polarised, light settings) on 4 vCPUs (Intel Xeon), summing to 3.9 min.", "Our DFT code, r²SCAN+rVV10 relaxation, 2 runs (11 atoms): 11 s (150 k-points, 2 steps) and 18 s (4×4×4 k-mesh, 8 steps) on 16 vCPUs (Intel Xeon).", "Our DFT code, r²SCAN+rVV10 relaxation, 2 runs (11 atoms): 37 s (3×3×3 k-mesh, 7 steps) and 37 s (36 k-points, 4 steps) on 4 vCPUs (Intel Xeon).", "Our DFT code, r²SCAN+rVV10 single point with band energies (11 atoms, 5×5×5 k-mesh, bands at 78 k-points): 24 s on 16 vCPUs (Intel Xeon).", "Our DFT code, r²SCAN+rVV10 single point with band energies (11 atoms, 5×5×5 k-mesh, bands at 4 k-points): 37 s on 4 vCPUs (Intel Xeon).", "Our DFT code, r²SCAN+rVV10+SOC single point with band energies (11 atoms, 48 k-points, bands at 9 k-points): 27 s on 16 vCPUs (Intel Xeon).", "Together these used 45 vCPU-minutes."]}}